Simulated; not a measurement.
{"formula": "Ti4Zn2CN", "space_group": "P-3m1", "property": "electric field gradients and quadrupole couplings", "method": {"name": "r²SCAN", "program": "dft", "known_error": "In our tests on 74 crystals, 83 quadrupole couplings of various elements lay typically 10% from the measured ones, and within 25% four times in five, though small ones can be far off."}, "notes": ["The gradients are for atoms at rest. Vzz is the tensor's principal value of largest size. A coupling is the size of eQVzz/h, for the isotope's tabulated quadrupole moment Q (Stone, IAEA, INDC(NDS)-0833, 2021). A site's number counts its element's sites in the structure's order."], "caution": "Some of these results are doubtful; see the notes after them.", "structure": {"cell": {"a": 3.024, "c": 13.489}, "sites": [["Ti", "2d", "1/3", "2/3", 0.0857], ["Ti", "2d", "1/3", "2/3", 0.4168], ["Zn", "2d", "1/3", "2/3", 0.7473], ["C", "1a", 0, 0, 0], ["N", "1b", 0, 0, 0.5]], "relaxed_in": "r²SCAN", "starting_structure": "a calculated one from the Open Quantum Materials Database"}, "values": {"sites": {"Ti1": {"Vzz_1e21_V_per_m2": 2.85, "asymmetry": 0.0, "isotope": "49Ti", "quadrupole_coupling_size_MHz": 17.0, "highest_NQR_line_MHz": 3.64}, "Ti2": {"Vzz_1e21_V_per_m2": 2.04, "asymmetry": 0.0, "isotope": "49Ti", "quadrupole_coupling_size_MHz": 12.2, "highest_NQR_line_MHz": 2.61}, "Zn": {"Vzz_1e21_V_per_m2": -10.4, "asymmetry": 0.0, "isotope": "67Zn", "quadrupole_coupling_size_MHz": 30.6, "highest_NQR_line_MHz": 9.17}, "C": {"Vzz_1e21_V_per_m2": 0.22, "asymmetry": 0.0}, "N": {"Vzz_1e21_V_per_m2": -0.18, "asymmetry": 0.0, "Vzz_axis": "along c", "isotope": "14N", "quadrupole_coupling_size_MHz": 0.087, "highest_NQR_line_MHz": 0.065}}}, "ground_state": {"method": "r²SCAN", "program": "dft", "energy_above_hull_meV_per_atom": 64, "magnetic_order": "none"}, "notes_on_the_results": {"notes": ["By Löwdin's projections, N's p orbital along the axis of Vzz holds 1.43 electrons, and the two across it 1.42 each on average. These counts move charge from anions to cations, so they compare only between sites with like neighbours, and to about 0.03 electron. In our tests an imbalance of under 0.2 electron followed the gradient poorly.", "At Ti1, Ti2, Zn and C, a coarser mesh of k-points may change the gradient by up to a quarter, or by 0.04 × 10²¹ V/m² where it is small."]}, "run_times": {"this_property": ["r²SCAN single point with electric field gradients (8 atoms, 4,374 k-points): 13 s on 16 vCPUs (AMD EPYC).", "r²SCAN single point with electric field gradients (8 atoms, 1,764 k-points): 35 s on 4 vCPUs (AMD EPYC).", "r²SCAN single point (8 atoms, 972 k-points): 16 s on 4 vCPUs (AMD EPYC).", "Together these used 6.9 vCPU-minutes."]}}